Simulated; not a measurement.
{"formula": "MgMn2S4", "space_group": "P2/m", "property": "electric field gradients and quadrupole couplings", "method": {"name": "r²SCAN", "program": "dft", "known_error": "In our tests on 74 crystals, none a known magnet or with a U, 83 quadrupole couplings lay typically 10% from the measured ones, but small ones can be far off, and in four salts with nearly degenerate d orbitals Fe's Mössbauer splittings were mostly 1.6 to 3 times too large."}, "notes": ["The gradients are for atoms at rest. Vzz is the tensor's principal value of largest size. A coupling is the size of eQVzz/h, for the isotope's tabulated quadrupole moment Q (Stone, IAEA, INDC(NDS)-0833, 2021). A site's number counts its element's sites in the structure's order.", "The gradients are those of the magnetic state, whose order, uneven filling of the orbitals or slight distortion can give a site a gradient or an asymmetry that the structure's symmetry forbids. Where it makes a site's atoms differ, the largest is given. An NQR line leaves out the hyperfine field of that order, which would split it.", "The remaining notes are on the crystal's structure and ground state.", "r²SCAN can choose the wrong magnetic order, or give one to a crystal that really has none."], "caution": "The crystal's structure or ground state is in some doubt; see the notes after the results.", "values": {"sites": {"Mg": {"Vzz_1e21_V_per_m2": -1.59, "asymmetry": 0.27, "isotope": "25Mg", "quadrupole_coupling_size_MHz": 7.67, "highest_NQR_line_MHz": 2.27}, "Mn1": {"Vzz_1e21_V_per_m2": 1.87, "asymmetry": 0.12, "Vzz_axis": "at 89° to its shortest bond (to S)", "isotope": "55Mn", "quadrupole_coupling_size_MHz": 14.9, "highest_NQR_line_MHz": 4.46}, "Mn2": {"Vzz_1e21_V_per_m2": 5.72, "asymmetry": 0.03, "Vzz_axis": "at 90° to its shortest bond (to S)", "isotope": "55Mn", "quadrupole_coupling_size_MHz": 45.6, "highest_NQR_line_MHz": 13.7}, "S1": {"Vzz_1e21_V_per_m2": -6.29, "asymmetry": 0.62, "isotope": "33S", "quadrupole_coupling_size_MHz": 10.6, "highest_NQR_line_MHz": 5.6}, "S2": {"Vzz_1e21_V_per_m2": -7.57, "asymmetry": 0.41, "isotope": "33S", "quadrupole_coupling_size_MHz": 12.7, "highest_NQR_line_MHz": 6.53}}}, "structure": {"cell": {"a": 6.032, "b": 3.404, "c": 6.354, "beta": 91.73}, "sites": [["Mg", "1a", 0, 0, 0], ["Mn", "1d", 0.5, 0, 0], ["Mn", "1f", 0, 0.5, 0.5], ["S", "2m", 0.205, 0, 0.6658], ["S", "2n", 0.2886, 0.5, 0.1599]], "relaxed_in": "r²SCAN", "starting_structure": "a calculated one from the Materials Project"}, "ground_state": {"method": "r²SCAN", "program": "dft", "energy_above_hull_meV_per_atom": 77, "magnetic_order": "antiferromagnetic"}, "notes_on_the_results": {"notes": ["By Löwdin's projections, Mn1's d orbitals hold 5.36 electrons, and dxy + dx²−y² − (dxz + dyz)/2 − dz² is −0.14, with z along the axis of Vzz; Mn2's d orbitals hold 5.35 electrons, and dxy + dx²−y² − (dxz + dyz)/2 − dz² is −0.09, with z along the axis of Vzz. These counts move charge from anions to cations, so they compare only between sites with like neighbours, and to about 0.03 electron. A positive imbalance makes Vzz more positive, but uneven p orbitals, which aren't counted, often outweigh it.", "The remaining notes are on the crystal's structure and ground state.", "The crystal's relaxation began in space group Pm with 7 atoms in the primitive cell, and ended within 0.03 Å of the higher symmetry of space group P2/m.", "Another structure of this formula, one from the Materials Project in space group Imma, lies 35 meV per atom below the crystal.", "In its magnetic order, a distortion shifts atoms by up to 0.01 Å, which is averaged out in the structure that is given.", "Without a U, the gap in r²SCAN of a compound with moments on an open d shell can be several times too narrow."]}, "run_times": {"this_property": ["r²SCAN single point with electric field gradients (14 atoms, 162 k-points, spin-polarised): 42 s on 16 vCPUs (Intel Xeon).", "r²SCAN single point (14 atoms, 162 k-points, spin-polarised): 52 s on 16 vCPUs (Intel Xeon).", "Together these used 25 vCPU-minutes."]}}